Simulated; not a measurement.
{"property": "adsorption energy", "adsorbate": "SiCl4", "adsorbate_name": "silicon tetrachloride", "adsorbate_formula": "Cl4Si", "surface": "bare TaC(100)", "series": ["Adsorption of the chlorosilanes on bare TaC(100), changing the number of Cl", "Adsorption of the compounds MCl4 on bare TaC(100), changing the central atom M", "Adsorption of SiCl4 on the bare (100) faces of cubic nitrides and carbides, changing the compound"], "definition": "The energy of the slab with one adsorbate, less those of the relaxed clean slab and the free adsorbate, so that a negative one means binding. It has no zero-point, thermal or spin–orbit term.", "method": "Plane-wave PAW DFT, with a dipole correction and Gaussian smearing of 0.2 eV, extrapolated to none. r²SCAN+rVV10 relaxed the slabs at a cutoff of 570 eV with a shifted 3×3 mesh, and their energies are single points with a shifted 4×4 mesh. rev-vdW-DF2 and vdW-DF2 each relaxed the lowest structure and its references again, with no search of its own (so a looser form may be lower in it) and with the slab scaled to its own lattice, at 510 eV (570 for vdW-DF2). The free adsorbate is in a box, at Γ with 0.01 eV of smearing. The DFT code's cutoffs are the middle of a smooth edge, and its single points have its search for lower electronic states. The slab's runs have no spin.", "slab": "The slab was cut from the bulk crystal, with 4 atomic layers. The lowest 2 are held at the bulk's places. Its cell has 52 Ta and 52 C, and one adsorbate on one side, which is 0.78 per nm².", "search": "The learned potential PET-MAD with D3 and another learned potential proposed poses from 208 starts and 48 further moves. DFT took a few steps in 5 trials, and went on to relax 2. The search was for the whole molecule, and didn't look for its reactions, whose products may lie much lower. Starts were put in contact, so a barrier may lie between the gas and a structure here.", "known_errors": "Against 5 measured energies of small molecules on RuO₂, IrO₂ and TiN, r²SCAN+rVV10 failed our check. It missed them by 0.47 eV on average (41% of their mean), mostly binding too strongly. The other methods' errors in the energies were 31% in rev-vdW-DF2, 17% in vdW-DF2 and 36% in RPBE. None of those adsorbates had Cl or Si. Against the RPA on its own structures, on Cu, Ru, Mo and TiN, r²SCAN+rVV10 bound molecules more strongly by 0.42 eV on average (44%, in 38 cases), and atoms and radicals by 0.45 eV (12%, in 17). rev-vdW-DF2 did so by 21% and 13%. In 70 random cases, two searches that were at least as thorough as this one differed by over 0.05 eV in five (by up to 1.2 eV, or about 50%), and in a sixth only one of them found a minimum with the molecule whole. So a lower structure is missed in a few per cent or more. In 25 cases, 1.3 to 2 times the area moved the energy by 0.02 eV on average (1%), and 0.19 at most. On ten metallic faces two more held layers moved CO's and O's energies by 0.06 eV on average (2%), and by 0.13 at most.", "adsorption_energy_eV": {"r²SCAN+rVV10": -2.39, "rev-vdW-DF2": -2.43, "vdW-DF2": null}, "why_null": {"vdW-DF2": "It didn't keep this form in that functional. It is split into Si (bonded to the surface's C) and 4 × Cl (bonded to the surface's Ta). Within the adsorbate 4 Si–Cl bonds opened."}, "agreement": "The 2 functionals agree on the sign. They span 0.04 eV, or 2% of r²SCAN+rVV10's value.", "log10_of_the_desorption_rate_per_s": {"about": "Only an estimate, which takes the binding energy for the barrier. Its prefactor of 1e16 per second is assumed, and could be off by two or three powers of ten. Each 0.1 eV of error in the energy is about another, and r²SCAN+rVV10 mostly binds too strongly, so the true rate is probably higher, and may lie outside the range. A reaction may come first.", "150 °C": {"r²SCAN+rVV10": -12, "range_over_the_functionals": [-13, -12]}, "300 °C": {"r²SCAN+rVV10": -5, "range_over_the_functionals": [-5, -5]}}, "in_r²SCAN+rVV10": {"geometry": {"about": "A bond here is a distance within 0.4 Å of the sum of two covalent radii, or 0.3 Å with H.", "binding": "4 of its Cl are each bonded to 1 Ta of the surface; its Si is bonded to 1 C of the surface.", "bonds_to_the_surface": {"adsorbate Cl (which had bonds to 1 Si) to surface Ta (which had 5 C among its neighbours)": {"ang": [2.61, 2.61, 2.61, 2.62], "bond_index_ICOBI": [0.35, 0.35, 0.35, 0.35]}, "adsorbate Si (which had bonds to 4 Cl) to surface C (which had bonds to 5 Ta)": {"ang": [1.82], "bond_index_ICOBI": [0.91]}}, "height_of_its_lowest_Si_over_the_outermost_C_and_Ta_ang": 2.11, "its_most_changed_bonds_free_and_adsorbed_ang": {"Si–Cl": [[2.022, 2.278], [2.022, 2.277], [2.022, 2.277], [2.022, 2.275]]}, "largest_move_in_the_slab_but_for_H_ang": {"C": 0.22}, "shortest_distance_to_its_periodic_images_ang": 7.04}, "parts_of_the_energy_eV": {"straining_the_slab": 0.72, "straining_the_adsorbate": 4.27, "joining_the_two_in_those_shapes": -7.38}, "rVV10's_term_within_the_whole_eV": -0.68, "bader_charges_e": {"net_on_the_adsorbate's_atoms": -0.3, "at_its_closest_bonds_before_and_after": {"adsorbate Cl (which had bonds to 1 Si)": [-0.76, -0.71], "surface Ta (which had 5 C among its neighbours)": [1.98, 2.02], "adsorbate Si (which had bonds to 4 Cl)": [3.03, 2.55], "surface C (which had bonds to 5 Ta)": [-1.88, -2.3]}}, "dipole_of_the_free_adsorbate_debye": 0.0, "work_function_clean_and_covered_eV": [3.62, 4.1], "d_band_centre_of_the_clean_site_from_the_fermi_level_eV": {"Ta": 0.38}, "vibrations": {"about": "Harmonic and unscaled. The slab is fixed but for atoms bonded to the adsorbate (unless 6.5 or more times as heavy as their partner), so some modes are partly the slab's. The zero-point change is with all of it fixed. The adsorbed list has only modes with over 12% of their kinetic energy on the adsorbate, so it may lack the Si–C stretching against the surface, in which mostly the slab's lighter atom moves. Modes against the surface are rough, and those under 100 cm⁻¹ aren't listed.", "free_per_cm": [614, 611, 611, 416, 218, 218, 218, 145, 145], "adsorbed_per_cm": [768, 352, 342, 342, 234, 227, 218, 218, 211, 187, 186, 168, 164, 164, 154, 152, 140], "change_of_zero_point_energy_on_adsorption_eV": 0.0}, "other_relaxed_structures": [{"binding": "3 of its Cl are each bonded to 1 Ta of the surface; its Si is bonded to 1 Ta of the surface.", "closest_bonds": ["adsorbate Cl (which had bonds to 1 Si) to surface Ta (which had 5 C among its neighbours), 2.53 Å", "adsorbate Cl (which had bonds to 1 Si) to surface Ta (which had 5 C among its neighbours), 2.54 Å"], "energy_from_the_same_zero_eV": -1.9}], "structure": {"about": "In Å, from the slab's nearest atom, with z along the outward normal.", "cell_ang": [[11.354, 0.0, 0.0], [0.0, 11.354, 0.0], [0.0, 0.0, 28.0]], "adsorbate": ["Si 0.00 0.00 1.82", "Cl -2.18 -0.43 2.30", "Cl 2.18 0.43 2.30", "Cl -0.43 2.18 2.30", "Cl 0.43 -2.18 2.30"], "nearest_atoms_of_the_slab": ["C 0.00 0.00 0.00", "Ta -2.28 -0.44 -0.32", "Ta 0.44 -2.28 -0.32", "Ta 2.28 0.44 -0.32", "Ta -0.44 2.28 -0.32", "C 4.39 0.88 -0.21", "C -4.39 -0.88 -0.21", "C -0.88 4.39 -0.21", "C 0.88 -4.39 -0.21", "C -2.63 1.76 -0.27", "C 2.63 -1.76 -0.27", "C 1.76 2.63 -0.26", "C -1.76 -2.63 -0.27"]}}, "as_the_other_functionals_relaxed_it": {"rev-vdW-DF2": {"lattice_longer_by_percent": 0.2, "bond_from_its_Cl_to_Ta_ang": 2.5}}, "orbital_levels_from_the_vacuum_eV": {"about": "An empty level within 1.2 eV of the vacuum is left out.", "r²SCAN+rVV10": {"free_adsorbate": {"highest_filled": -8.47, "lowest_empty": -1.39}}}, "runs_below": "They are those on the slab with its adsorbate, and any that ran out of memory. The references' had like inputs, and are left out with their warnings. The first steps were stopped after six on purpose, which the DFT code can call a failure.", "run_times": ["run in the DFT code that needed more memory, 13 runs: 154 to 586 s each on 8 vCPUs (AMD EPYC, Intel Xeon).", "relaxations with a learned potential, and not DFT (109 atoms): 23 s on one shared H100.", "search for poses with the learned potential PET-MAD-S 1.6.0 and D3 (109 atoms): 832 s on 16 vCPUs (AMD EPYC).", "r²SCAN+rVV10 first steps from several poses in the DFT code, 2 runs (109 atoms): 611 to 1,969 s each on 16 vCPUs (AMD EPYC).", "r²SCAN+rVV10 relaxation, 2 runs (109 atoms): 233 to 302 s each on 16 vCPUs (AMD EPYC, Intel Xeon).", "r²SCAN+rVV10 forces at displaced structures, for vibrations, in the DFT code (109 atoms): 11,495 s on 16 vCPUs (AMD EPYC).", "run in the DFT code that needed more memory, 2 runs: 808 to 1,118 s each on 16 vCPUs (AMD EPYC).", "r²SCAN+rVV10 single point (109 atoms): 627 s on 32 vCPUs (AMD EPYC).", "r²SCAN+rVV10 single point (109 atoms): 529 s on 16 vCPUs (AMD EPYC).", "rev-vdW-DF2 relaxation (109 atoms): 601 s on 16 vCPUs (Intel Xeon).", "rev-vdW-DF2 single point (109 atoms): 250 s on 16 vCPUs (AMD EPYC).", "vdW-DF2 relaxation (109 atoms): 404 s on 16 vCPUs (AMD EPYC).", "vdW-DF2 single point (109 atoms): 196 s on 16 vCPUs (AMD EPYC)."]}